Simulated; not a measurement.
{"formula": "Sc5NiIn4", "space_group": "P4/mmm", "property": "orbital make-up of the electronic states", "method": {"name": "r²SCAN, with Löwdin's projections of the states", "program": "our DFT code", "known_error": "In our tests on 61 crystals, our DFT code and VASP agreed within 0.05 eV on a centre and 1 point on a share nine times in ten, but another choice of orbitals often changes a share by 10 to 60% of itself, and typically moves a centre by 0.1 eV, or by 0.3 for an early metal's d and 0.7 for a metal's p."}, "notes": ["Our DFT code projects the states on free atoms' orbitals, made orthogonal by Löwdin's method, and our own script averages over energy, so counts and shares are approximate.", "A shell's centre is the mean energy of the middle 80% of its filled states, over all its element's atoms, and its marks are the means around their 10% and 90% points. Its count includes its share of the bonds, so a formally empty shell has one too.", "Energies are from the Fermi level, and states are counted down to −12 eV, or −17 for Sc 3d, In 5s and In 5p. A shell may have gaps between its marks, so its centre is a mean and needn't be a level. Weight in a distant band can pull a mark far out, and the centre too.", "Densities of states are of both spins, and are converged to about 5%, except beside narrow peaks and in dips. Those at the Fermi level are averaged over about 0.1 eV, so beside a steep edge they take in its tail.", "The rest of the states lies in shells that aren't named, such as most elements' outer s, or in no orbital, as between the atoms. Most metals' empty p shells aren't projected on, so their neighbours' counts and shares take in part of that weight.", "The d shell of Sc is wide enough to take in part of the neighbours' states, so its weight in the filled states and at the Fermi level can be too high.", "These states are calculated without spin–orbit coupling, which would split In 5p.", "The remaining notes are on the crystal's structure and ground state.", "r²SCAN can give a metal moments that are too large, or that the real one lacks, and can choose the wrong order."], "caution": "The crystal's structure or ground state is in some doubt; see the notes after the results.", "values": {"filled_shells": {"Sc 3d": {"electrons_per_atom": 1.9, "centre_eV": -1.68, "lower_mark_eV": -4.4, "upper_mark_eV": -0.3}, "Ni 3d": {"electrons_per_atom": 8.9, "centre_eV": -2.16, "lower_mark_eV": -2.8, "upper_mark_eV": -1.1}, "In 5s": {"electrons_per_atom": 1.2, "centre_eV": -5.93, "lower_mark_eV": -8.1, "upper_mark_eV": -2.8}, "In 5p": {"electrons_per_atom": 2.5, "centre_eV": -2.57, "lower_mark_eV": -6.3, "upper_mark_eV": -0.7}}, "states_at_the_fermi_level_per_eV_per_atom": 0.53, "mean_states_per_eV_per_atom_in_ranges_from_the_fermi_level": {"−1.5 to 0 eV": 0.62, "−0.3 to 0 eV": 0.49, "0 to 0.3 eV": 0.57, "0 to 1.5 eV": 0.85}, "shares_at_the_fermi_level_percent": {"Sc 3d": 66, "In 5p": 17, "Ni 3d": 7, "In 5s": 2, "the rest": 8}, "states_at_the_fermi_level_per_eV_per_atom_of_its_element": {"Sc 3d": 0.7, "Ni 3d": 0.38, "In 5s": 0.023, "In 5p": 0.22}}, "structure": {"cell": {"a": 3.199, "c": 20.492}, "sites": [["Sc", "1a", 0, 0, 0], ["Sc", "2g", 0, 0, 0.2129], ["Sc", "2g", 0, 0, 0.4258], ["Ni", "1d", 0.5, 0.5, 0.5], ["In", "2h", 0.5, 0.5, 0.1063], ["In", "2h", 0.5, 0.5, 0.318]], "relaxed_in": "r²SCAN", "starting_structure": "a calculated one from the Alexandria database"}, "ground_state": {"method": "r²SCAN", "program": "our DFT code", "energy_above_hull_meV_per_atom": 28, "magnetic_order": "ferrimagnetic", "kind_of_order_is_decided_in_this_method": false}, "notes_on_the_results": {"notes": ["Within 1.5 eV of the Fermi level the density of states, per eV and atom and averaged over about 0.1 eV, is highest (1.30) at the upper end of that range. Within 1.5 eV of the Fermi level it is lowest (0.49) at −0.20 eV.", "The remaining notes are on the crystal's structure and ground state.", "The magnetic order is undecided, since the lowest states are too close to rank with confidence."]}, "run_times": {"this_property": ["Our DFT code, r²SCAN single point with density of states (10 atoms, 363 k-points, 1,764-point k-mesh for the density of states, spin-polarised): 60 s on 16 vCPUs (AMD EPYC)."]}}